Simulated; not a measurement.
{"formula": "C16H16Br2O4S2", "space_group": "C2/c", "property": "orbital make-up of the electronic states", "method": {"name": "r²SCAN+rVV10, with Löwdin's projections of the states", "program": "our DFT code", "known_error": "In our tests on 61 crystals, our DFT code and VASP agreed within 0.05 eV on a centre and 1 point on a share nine times in ten, but another choice of orbitals often changes a share by 10 to 60% of itself, and typically moves a centre by 0.1 eV, or by 0.3 for an early metal's d and 0.7 for a metal's p."}, "notes": ["Our DFT code projects the states on free atoms' orbitals, made orthogonal by Löwdin's method, and our own script averages over energy, so counts and shares are approximate.", "A shell's centre is the mean energy of the middle 80% of its filled states, over all its element's atoms, and its marks are the means around their 10% and 90% points. Its count includes its share of the bonds, so a formally empty shell has one too.", "Energies are from the valence-band top, and states are counted down to −12 eV. A shell may have gaps between its marks, so its centre is a mean and needn't be a level. Weight in a distant band can pull a mark far out, and the centre too.", "The shares of the highest filled and the lowest empty state are means over any states that are degenerate with them. Those within 0.3 eV can differ, since a flatter band nearby can outweigh that state.", "The rest of the states lies in shells that aren't named, such as most elements' outer s, or in no orbital, as between the atoms.", "These states are calculated without spin–orbit coupling, which would split Br 4p.", "The remaining notes are on the crystal's structure and ground state.", "In a crystal of molecules, the gap in r²SCAN+rVV10 was typically 35 to 45% narrower than by G₀W₀ in our tests."], "caution": "Some of these results are doubtful; see the notes after them.", "values": {"filled_shells": {"C 2p": {"electrons_per_atom": 2.7, "centre_eV": -5.11, "lower_mark_eV": -9.1, "upper_mark_eV": -1.2}, "H 1s": {"electrons_per_atom": 0.7, "centre_eV": -5.64, "lower_mark_eV": -10.0, "upper_mark_eV": -2.3}, "O 2p": {"electrons_per_atom": 4.5, "centre_eV": -4.01, "lower_mark_eV": -9.2, "upper_mark_eV": -1.0}, "S 3p": {"electrons_per_atom": 3.7, "centre_eV": -3.48, "lower_mark_eV": -7.7, "upper_mark_eV": -1.0}, "Br 4p": {"electrons_per_atom": 5.0, "centre_eV": -2.73, "lower_mark_eV": -5.9, "upper_mark_eV": -1.0}}, "shares_within_0.3_eV_of_the_valence_band_top_percent": {"C 2p": 72, "Br 4p": 23, "O 2p": 2, "S 3p": 1, "H 1s": 1, "the rest": 2}, "shares_within_0.3_eV_of_the_conduction_band_bottom_percent": {"C 2p": 68, "S 3p": 17, "Br 4p": 3, "H 1s": 2, "O 2p": 1, "the rest": 9}, "shares_of_the_highest_filled_state_percent": {"C 2p": 68, "Br 4p": 26, "O 2p": 3, "S 3p": 1, "H 1s": 1, "the rest": 1}, "shares_of_the_lowest_empty_state_percent": {"C 2p": 69, "S 3p": 17, "Br 4p": 2, "H 1s": 2, "O 2p": 1, "the rest": 10}}, "structure": {"cell": {"a": 18.95, "b": 5.696, "c": 16.794, "beta": 112.11}, "sites": [["C", "8f", 0.0389, 0.048, 0.3832], ["C", "8f", 0.0609, 0.1747, 0.9369], ["C", "8f", 0.1368, 0.306, 0.7026], ["C", "8f", 0.1545, 0.127, 0.5779], ["C", "8f", 0.1589, 0.0756, 0.4914], ["C", "8f", 0.1706, 0.09, 0.7218], ["C", "8f", 0.1809, 0.011, 0.1498], ["C", "8f", 0.2366, 0.1245, 0.4886], ["H", "8f", 0.0148, 0.1246, 0.1197], ["H", "8f", 0.0367, 0.0183, 0.3179], ["H", "8f", 0.0397, 0.1738, 0.9892], ["H", "8f", 0.0439, 0.3366, 0.9002], ["H", "8f", 0.1866, 0.007, 0.784], ["H", "8f", 0.2066, 0.1809, 0.1507], ["H", "8f", 0.2231, 0.4995, 0.468], ["H", "8f", 0.2321, 0.0823, 0.4233], ["O", "8f", 0.1006, 0.2071, 0.4263], ["O", "8f", 0.142, 0.1628, 0.9706], ["S", "8f", 0.1172, 0.3861, 0.5978], ["Br", "8f", 0.1132, 0.5039, 0.7782]], "relaxed_in": "r²SCAN+rVV10", "starting_structure": "a measured one from the Crystallography Open Database"}, "ground_state": {"method": "r²SCAN+rVV10", "program": "our DFT code", "energy_above_hull_meV_per_atom": 267, "magnetic_order": "none"}, "notes_on_the_results": {"notes": ["What a shell has below the lowest energy that is counted, as in the 2s bands of N, O and F, is left out, so its count can be short. That limit may run through a band here, so the marks and centres of H 1s may depend on it."]}, "run_times": {"this_property": ["Our DFT code, r²SCAN+rVV10 single point with density of states (80 atoms, 5×5×5 k-mesh, 11×11×11 k-mesh for the density of states): 6.8 min on 16 vCPUs (AMD EPYC)."]}}